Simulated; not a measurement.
{"formula": "ScPt0.476Ni0.524Sn", "space_group": "P-62m", "property": "random alloy", "of": {"alloy": "ScPt1-xNixSn", "x": 0.524}, "method": {"name": "r²SCAN on a special quasirandom cell of 63 atoms, at 0 K and without the entropy of mixing", "program": "The DFT code, and icet 4.0 for the arrangement", "known_error": "We have no test on such alloys, and in our tests on eight alloys of two metals, the mixing energy missed the measured or fitted one by 17 meV per atom on average, and by 48 in Cu–Au."}, "notes": ["Neither end member was found to have moments, and the cell was calculated without spin.", "The distances are means over each shared site's 9 nearest atoms.", "Pt is spread evenly over 2 kinds of site, though real atoms may prefer one.", "The formation energy is relative to hcp Sc (ferromagnetic in r²SCAN, unlike the real metal; the moments lower that metal by about 40 meV per Sc atom), ferromagnetic fcc Ni, fcc Pt and grey Sn.", "r²SCAN puts grey tin, the reference for Sn, about 0.1 eV per atom too far below white tin, the metal (against the real difference in Mehl et al., arXiv:2010.07168). So a metal's formation energy can be about 0.1 eV too high for each Sn atom, as our fit to measured intermetallics also finds, with a wide scatter. That changes its energy above the hull only where elemental Sn is a competing phase."], "structure": {"cell": {"a": 7.304, "c": 3.604}, "sites": [["Sc", "3f", 0.3948, 0, 0], [{"Pt": 0.476, "Ni": 0.524}, "1a", 0, 0, 0], [{"Pt": 0.476, "Ni": 0.524}, "2d", "1/3", "2/3", 0.5], ["Sn", "3g", 0.7288, 0, 0.5]], "relaxed_in": "r²SCAN", "starting_structure": "one between the relaxed ScPtSn and ScNiSn, both begun in the structure of ScPtSn, which is a calculated one from the Materials Project"}, "values": {"mixing_energy_meV_per_atom": -0.9, "interaction_parameter_eV_per_shared_site": -0.011, "formation_energy_eV_per_atom": -0.85, "density_g_per_cm3": 8.6, "volume_Å3_per_atom": 18.5, "volume_above_vegards_law_percent": 0.1, "mean_nearest_neighbour_distances_Å": {"Sc–Pt": 2.89, "Sc–Ni": 2.88, "Pt–Sn": 2.74, "Ni–Sn": 2.65}}, "ground_state": {"method": "r²SCAN", "program": "dft", "energy_above_hull_meV_per_atom": 24}, "notes_on_the_results": {"notes": ["Among measured and predicted phases the hull is of Sc3NiPt2Sn3 (P-62m) and ScNiSn (Pnma), and lies 25 meV per atom below the end members in this structure, from which the mixing energy is taken.", "The mixing energy takes the end members on the cell's own k-points, and would be −0.6 meV per atom with them on their usual meshes. In our tests on small cells of metals, the k-points left errors of up to 4 meV per atom in the mixing energy.", "The structure is the supercell's average, in ScPtSn's symmetry, and the atoms lie up to 0.31 Å from its sites. A learned potential took the relaxation's first steps, and DFT finished it."]}, "run_times": {"this_property": ["The learned potential PET-MAD, first guess at the structure, which DFT may not use (9 atoms): 9 s on 4 vCPUs (Intel Xeon).", "r²SCAN single point, 5 runs (9 atoms): from 8 s (250 k-points, light settings) to 18 s (637 k-points) on 4 vCPUs (AMD EPYC), summing to 71 s.", "r²SCAN relaxation (9 atoms, 250 k-points, 6 steps): 24 s on 4 vCPUs (AMD EPYC).", "r²SCAN single point with band energies (9 atoms, 297 k-points, bands at 132 k-points): 11 s on 16 vCPUs (AMD EPYC).", "r²SCAN single point with density of states (9 atoms, 128 k-points, 1,024-point k-mesh for the density of states): 14 s on 4 vCPUs (AMD EPYC).", "r²SCAN+SOC single point with density of states (9 atoms, 128 k-points, 1,024-point k-mesh for the density of states): 28 s on 16 vCPUs (AMD EPYC).", "The learned potential PET-OMat, first guess at the structure, which DFT may not use (9 atoms): 11 s on 4 vCPUs (AMD EPYC).", "r²SCAN single point, 5 runs (9 atoms): from 12 s (250 k-points, light settings) to 25 s (686 k-points) on 4 vCPUs (AMD EPYC), summing to 90 s.", "r²SCAN single point, 3 runs: from 35 s (9 atoms, 672 k-points) to 4.7 min (63 atoms, 96 k-points) on 16 vCPUs (AMD EPYC), summing to 5.8 min.", "r²SCAN relaxation (9 atoms, 275 k-points, 4 steps): 19 s on 4 vCPUs (AMD EPYC).", "r²SCAN relaxation (63 atoms, 40 k-points, 2 steps): 3.1 min on 16 vCPUs (AMD EPYC).", "r²SCAN single point with band energies (9 atoms, 396 k-points, bands at 140 k-points): 11 s on 16 vCPUs (AMD EPYC).", "The learned potential PET-MAD, relaxations of the shaken end members, with the choice of their supercell (63 atoms): 36 s on 4 vCPUs (AMD EPYC).", "icet and the learned potential PET-MAD, search for a special quasirandom structure, and its relaxation to start DFT from (63 atoms): 73 s on 4 vCPUs (AMD EPYC).", "r²SCAN relaxation, unconverged (63 atoms, 40 k-points, 6 steps): 8.2 min on 16 vCPUs (AMD EPYC).", "Together these used 5.2 vCPU-hours.", "Of these, the runs added for a random alloy's supercell (methods run: a learned potential, r²SCAN) used 5.0 vCPU-hours.", "A calculation may also rest on runs that weren't added for it.", "Its runs, timed or not, include those on its pure end members."]}}